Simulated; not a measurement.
{"formula": "Li2AuNpO6", "space_group": "C2/m", "property": "band gap", "method": {"name": "HSE06, without phonons or spin–orbit coupling, but for the values that name the coupling", "program": "dft", "known_error": "In our three tests on gaps that end in an empty f level, HSE06 without spin–orbit coupling lay 0 to 1.1 eV above the measured optical gap."}, "notes": ["The change that spin–orbit coupling makes to the gap is from HSE06 made self-consistent with it.", "Coordinates of k are in the reciprocal axes of the conventional cell."], "values": {"band_gap_eV": 2.04, "gap_type": "indirect", "valence_top_at": "zone-boundary point k = (0.5, 0.5, 0)", "conduction_bottom_at": "zone-boundary point k = (1, 0, −0.5)", "least_direct_gap_eV": 2.15, "least_direct_gap_at": "zone-boundary point k = (1, 0, −0.5)", "band_gap_with_spin_orbit_eV": 2.05, "gap_type_with_spin_orbit": "indirect, but nearly direct", "least_direct_gap_with_spin_orbit_eV": 2.07}, "structure": {"cell": {"a": 10.044, "b": 5.486, "c": 4.953, "beta": 112.61}, "sites": [["Li", "4i", 0.2593, 0, 0.8696], ["Au", "2a", 0, 0, 0], ["Np", "2d", 0, 0.5, 0.5], ["O", "4i", 0.332, 0, 0.5552], ["O", "8j", 0.0979, 0.2411, 0.8418]], "relaxed_in": "r²SCAN", "starting_structure": "a calculated one from the Alexandria database"}, "ground_state": {"method": "r²SCAN", "program": "dft", "energy_above_hull_meV_per_atom": 28, "band_gap_eV": 0.73, "band_gap_with_spin_orbit_eV": 0.61, "magnetic_order": "none"}, "notes_on_the_results": {"notes": ["The coupling changes the ground state's gap by at most a third, and on average narrows its direct gaps by under a third of the least one, so the bands are taken not to be inverted by it."]}, "run_times": {"this_property": ["HSE06 single point with band energies (10 atoms, 135 k-points, bands at 5 k-points): 92 s on 16 vCPUs (AMD EPYC).", "HSE06+SOC single point with band energies (10 atoms, 135 k-points, bands at 3 k-points): 18 min on 16 vCPUs (Intel Xeon).", "Together these used 5.1 vCPU-hours."]}}